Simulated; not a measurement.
{"material": "amorphous SiZrO₄ on monolayer MoTe₂", "family": "amorphous insulators on monolayer channels", "design": {"channel": "MoTe2", "host": "Zr", "guest": "Si", "share": 0.5, "nitrogen": 0}, "what": "one cell of amorphous SiZrO₄", "formula": "Zr18O72Si18", "method": "Quenched from the melt with the learned potential PET-MAD, which also gave the vibrations, and relaxed with its cell in r²SCAN (our DFT code). The gap with vibrations is from one snapshot, so its difference from the gap at rest is noisy. A gap is at Γ. It passes over one filled level for every 20 anions, and up to as many empty ones that are spread over fewer than ten atoms. The optical permittivity is from r²SCAN in VASP.", "check_against_measurements": {"summary": "This method failed its check, against 20 barriers for holes by photoemission on MoS₂ and WS₂ of one or more layers. A change of insulator was 1.31 eV off (root mean square), where 0.5 was allowed and predicting no change gives 1.28. The values were 1.0 eV off, and the worst, one each of TiO₂ and ZnO, 2.5 eV. Three changes of channel on silica were 0.95 eV off, against 0.57. Six conduction edges by internal photoemission were from 0.4 eV too low to 1.4 eV too high. These figures are from before hydrogen was tethered to the anions in the melt. The channel's gap, which the barrier for electrons subtracts, is unchecked, as are the density, the permittivity and the bonds.", "properties": {}}, "caveats": ["By our own rule, a cell is partly crystallised if its cations' strongest Bragg peak is over half a perfect crystal's. Glassy ones have 0.15 to 0.4 of it, and some lie between.", "The hybrid's gaps of these glasses can miss those of real films by about 2 eV either way. Silica's is 9.9 eV against a measured 8.9 (Afanas'ev and Stesmans, 2000)."], "quench_ps": 13.8, "partly_crystallised": false, "density_g_cm3": 3.539, "optical_permittivity_zz": 3.115, "gap_ev": {"r2scan": 4.764, "hse06": 5.935, "dielectric_dependent_pbe0": 7.431, "dielectric_dependent_pbe0_with_vibrations": 7.317}, "cations": {"Si": {"anions_around": 4.056, "median_bond_angstrom": 1.623}, "Zr": {"anions_around": 5.889, "median_bond_angstrom": 2.11}}, "largest_force_left_ev_angstrom": 0.055, "structure_from_learned_potential": {"lattice_angstrom": [[11.564, 0.0, 0.0], [0.0, 11.564, 0.0], [0.0, 0.0, 11.564]], "sites_fractional": [["O", 0.0911, 0.4347, 0.9166], ["O", 0.384, 0.7619, 0.2996], ["O", 0.0839, 0.6471, 0.083], ["O", 0.0189, 0.102, 0.2054], ["O", 0.3626, 0.0984, 0.8734], ["O", 0.2548, 0.1095, 0.1093], ["Zr", 0.6319, 0.253, 0.1463], ["Zr", 0.8216, 0.7571, 0.222], ["Zr", 0.5129, 0.5128, 0.7624], ["O", 0.9047, 0.3427, 0.9921], ["Zr", 0.2451, 0.4801, 0.863], ["O", 0.2005, 0.7356, 0.9057], ["O", 0.1987, 0.3445, 0.3399], ["Zr", 0.7605, 0.1589, 0.6934], ["Zr", 0.4182, 0.0921, 0.0467], ["O", 0.9124, 0.8975, 0.3357], ["Si", 0.7534, 0.6788, 0.8351], ["O", 0.2531, 0.7896, 0.1304], ["O", 0.8303, 0.6204, 0.1288], ["O", 0.1509, 0.011, 0.891], ["Si", 0.6328, 0.1229, 0.4191], ["Si", 0.3826, 0.0458, 0.3583], ["Si", 0.978, 0.797, 0.4117], ["O", 0.6498, 0.2555, 0.3567], ["O", 0.2725, 0.5402, 0.0569], ["O", 0.344, 0.3385, 0.1119], ["Si", 0.483, 0.4684, 0.4621], ["O", 0.3433, 0.5821, 0.751], ["O", 0.6416, 0.6229, 0.7677], ["O", 0.6694, 0.7193, 0.2913], ["Si", 0.1591, 0.5501, 0.1512], ["O", 0.5305, 0.2276, 0.9886], ["O", 0.1427, 0.4622, 0.6971], ["O", 0.1183, 0.8163, 0.427], ["Zr", 0.8122, 0.476, 0.0412], ["O", 0.6682, 0.1276, 0.5552], ["Si", 0.9596, 0.7749, 0.6752], ["O", 0.3952, 0.9179, 0.0401], ["O", 0.0336, 0.8921, 0.7066], ["Si", 0.0745, 0.5521, 0.614], ["O", 0.9205, 0.106, 0.6331], ["O", 0.1025, 0.2317, 0.0256], ["O", 0.2786, 0.3262, 0.804], ["Zr", 0.5181, 0.6483, 0.2701], ["Zr", 0.7712, 0.0241, 0.9812], ["Si", 0.9799, 0.1431, 0.5076], ["Si", 0.2968, 0.2846, 0.4156], ["O", 0.8107, 0.9182, 0.1244], ["O", 0.0873, 0.0586, 0.4926], ["O", 0.9222, 0.789, 0.541], ["Zr", 0.9961, 0.048, 0.7951], ["O", 0.7128, 0.1931, 0.8638], ["Si", 0.2585, 0.0417, 0.8062], ["Zr", 0.1939, 0.9362, 0.563], ["O", 0.7023, 0.7752, 0.9255], ["O", 0.3092, 0.1659, 0.3351], ["O", 0.2693, 0.7664, 0.5843], ["O", 0.7015, 0.0386, 0.3355], ["O", 0.4991, 0.0875, 0.4204], ["O", 0.0259, 0.2389, 0.8122], ["O", 0.8474, 0.7453, 0.7525], ["O", 0.5787, 0.3552, 0.7869], ["Zr", 0.2515, 0.6808, 0.4152], ["Si", 0.0284, 0.3116, 0.9381], ["O", 0.3893, 0.9679, 0.242], ["O", 0.5041, 0.4743, 0.5973], ["O", 0.4882, 0.5139, 0.1591], ["O", 0.5968, 0.9954, 0.974], ["O", 0.5077, 0.1523, 0.1869], ["O", 0.9466, 0.0636, 0.9642], ["O", 0.6075, 0.4792, 0.3891], ["Si", 0.7099, 0.3856, 0.3541], ["Zr", 0.5399, 0.8333, 0.9641], ["O", 0.7343, 0.3972, 0.2166], ["O", 0.8169, 0.0166, 0.8001], ["O", 0.4527, 0.7801, 0.8301], ["O", 0.3157, 0.9746, 0.4582], ["O", 0.6681, 0.3793, 0.0021], ["O", 0.948, 0.497, 0.588], ["O", 0.9393, 0.6887, 0.3337], ["Zr", 0.1961, 0.2738, 0.1795], ["O", 0.1048, 0.4233, 0.1536], ["O", 0.7615, 0.1445, 0.1163], ["Si", 0.3938, 0.4639, 0.0703], ["O", 0.0551, 0.6707, 0.6877], ["Zr", 0.8595, 0.0478, 0.2599], ["O", 0.1502, 0.5721, 0.5009], ["O", 0.8108, 0.3173, 0.6484], ["O", 0.4191, 0.5859, 0.4174], ["O", 0.0634, 0.8698, 0.0518], ["O", 0.4281, 0.4723, 0.9327], ["Zr", 0.1666, 0.2843, 0.6847], ["Si", 0.1508, 0.7634, 0.0372], ["Zr", 0.0938, 0.0418, 0.0648], ["Si", 0.8944, 0.374, 0.5529], ["O", 0.8214, 0.395, 0.4348], ["Si", 0.6192, 0.291, 0.9009], ["O", 0.2643, 0.2647, 0.5483], ["O", 0.2056, 0.5983, 0.2725], ["O", 0.292, 0.9306, 0.7259], ["O", 0.1774, 0.1022, 0.7022], ["O", 0.8899, 0.147, 0.405], ["O", 0.4955, 0.76, 0.1243], ["Si", 0.3778, 0.8414, 0.1711], ["O", 0.4195, 0.3543, 0.415], ["Zr", 0.2996, 0.7542, 0.7618], ["O", 0.8114, 0.5688, 0.8988], ["O", 0.0091, 0.2841, 0.5406]]}, "structure_after_r2scan": {"lattice_angstrom": [[11.679, -0.309, 0.178], [-0.309, 11.402, -0.322], [0.178, -0.322, 11.646]], "sites_fractional": [["O", 0.0409, 0.4407, 0.9322], ["O", 0.3812, 0.7704, 0.287], ["O", 0.0779, 0.6419, 0.1027], ["O", 0.0278, 0.121, 0.1994], ["O", 0.3614, 0.1215, 0.8799], ["O", 0.2442, 0.1138, 0.1215], ["Zr", 0.6735, 0.2424, 0.1002], ["Zr", 0.8331, 0.7356, 0.2186], ["Zr", 0.4927, 0.5511, 0.769], ["O", 0.8827, 0.3044, 0.0005], ["Zr", 0.2142, 0.4986, 0.8742], ["O", 0.1848, 0.7069, 0.9093], ["O", 0.2057, 0.3104, 0.3433], ["Zr", 0.7675, 0.1487, 0.6944], ["Zr", 0.4075, 0.1435, 0.0528], ["O", 0.9295, 0.8887, 0.3287], ["Si", 0.7575, 0.702, 0.831], ["O", 0.2652, 0.7875, 0.1129], ["O", 0.8356, 0.5921, 0.1188], ["O", 0.1543, 0.0104, 0.8886], ["Si", 0.6409, 0.0978, 0.4363], ["Si", 0.394, 0.031, 0.3739], ["Si", 0.9842, 0.7909, 0.406], ["O", 0.6336, 0.2387, 0.4229], ["O", 0.2454, 0.5185, 0.0679], ["O", 0.3318, 0.3222, 0.0994], ["Si", 0.4915, 0.4929, 0.4658], ["O", 0.3135, 0.5846, 0.7526], ["O", 0.6398, 0.6475, 0.778], ["O", 0.6731, 0.7122, 0.2733], ["Si", 0.1428, 0.5438, 0.1701], ["O", 0.5302, 0.2677, 0.9813], ["O", 0.1154, 0.4665, 0.7085], ["O", 0.1217, 0.8085, 0.4333], ["Zr", 0.8587, 0.486, 0.9889], ["O", 0.6812, 0.0795, 0.5658], ["Si", 0.9584, 0.7791, 0.6623], ["O", 0.4042, 0.9444, 0.0382], ["O", 0.0439, 0.8951, 0.6944], ["Si", 0.0741, 0.5502, 0.61], ["O", 0.9331, 0.0961, 0.632], ["O", 0.1003, 0.2307, 0.0139], ["O", 0.2383, 0.3378, 0.8217], ["Zr", 0.5125, 0.6619, 0.2497], ["Zr", 0.7856, 0.977, 0.9845], ["Si", 0.9922, 0.1342, 0.5088], ["Si", 0.3074, 0.2862, 0.4271], ["O", 0.8293, 0.8905, 0.1309], ["O", 0.106, 0.0626, 0.4945], ["O", 0.9195, 0.7891, 0.5324], ["Zr", 0.9971, 0.0467, 0.7937], ["O", 0.6857, 0.2213, 0.8291], ["Si", 0.2631, 0.0549, 0.809], ["Zr", 0.1957, 0.9414, 0.5723], ["O", 0.7138, 0.8006, 0.9311], ["O", 0.3528, 0.162, 0.3796], ["O", 0.2661, 0.7681, 0.5927], ["O", 0.7153, 0.0369, 0.3339], ["O", 0.5177, 0.0301, 0.4262], ["O", 0.0114, 0.232, 0.8124], ["O", 0.8454, 0.7741, 0.7444], ["O", 0.5614, 0.4011, 0.7893], ["Zr", 0.262, 0.6877, 0.4216], ["Si", 0.01, 0.2974, 0.9441], ["O", 0.3828, 0.9793, 0.243], ["O", 0.4912, 0.5205, 0.6016], ["O", 0.4651, 0.5214, 0.148], ["O", 0.6197, 0.0062, 0.9581], ["O", 0.5375, 0.1593, 0.1605], ["O", 0.9542, 0.0351, 0.9638], ["O", 0.6199, 0.4695, 0.4119], ["Si", 0.697, 0.3564, 0.3745], ["Zr", 0.5319, 0.8561, 0.9554], ["O", 0.7098, 0.3451, 0.2357], ["O", 0.822, 0.0244, 0.8065], ["O", 0.4441, 0.7672, 0.8272], ["O", 0.3168, 0.951, 0.4593], ["O", 0.6963, 0.4053, 0.9776], ["O", 0.9516, 0.495, 0.567], ["O", 0.9439, 0.6748, 0.3299], ["Zr", 0.1548, 0.265, 0.1873], ["O", 0.0761, 0.4189, 0.1805], ["O", 0.781, 0.1097, 0.1132], ["Si", 0.3729, 0.4551, 0.0637], ["O", 0.045, 0.6745, 0.6788], ["Zr", 0.8658, 0.0378, 0.2574], ["O", 0.1696, 0.566, 0.51], ["O", 0.817, 0.3075, 0.6387], ["O", 0.4398, 0.608, 0.4082], ["O", 0.0698, 0.8589, 0.0591], ["O", 0.396, 0.4909, 0.9295], ["Zr", 0.1527, 0.2899, 0.6844], ["Si", 0.1509, 0.7508, 0.0437], ["Zr", 0.0977, 0.0323, 0.0591], ["Si", 0.8972, 0.3641, 0.5402], ["O", 0.8257, 0.3719, 0.4248], ["Si", 0.6142, 0.3278, 0.8845], ["O", 0.2658, 0.2867, 0.5603], ["O", 0.2023, 0.5995, 0.283], ["O", 0.3001, 0.939, 0.7314], ["O", 0.1858, 0.1071, 0.7064], ["O", 0.9086, 0.1295, 0.4056], ["O", 0.5001, 0.7827, 0.114], ["Si", 0.3813, 0.8559, 0.1637], ["O", 0.4116, 0.3832, 0.4193], ["Zr", 0.2874, 0.758, 0.7635], ["O", 0.8327, 0.5995, 0.8733], ["O", 0.0156, 0.2813, 0.5384]]}, "run_times": ["r²SCAN and HSE06 on the channel in our DFT code, 2 runs (3 to 12 atoms): 17 to 235 s each on 16 vCPUs (AMD EPYC, Intel Xeon).", "melt, quench and vibrations of the glass with PET-MAD, 6 runs (108 atoms): 3,154 to 3,234 s each on 4 vCPUs (AMD EPYC).", "r²SCAN relaxation of the glass in our DFT code, 6 runs (108 atoms): 109 to 678 s each on 16 vCPUs (AMD EPYC, Intel Xeon).", "levels of the glass in our DFT code, once with HSE06 and twice with dielectric-dependent PBE0, 6 runs (108 atoms): 219 to 726 s each on 16 vCPUs (AMD EPYC, Intel Xeon).", "melt and quench of the film with PET-MAD, 16 runs (156 atoms): 1,976 to 2,989 s each on 4 vCPUs (AMD EPYC).", "relaxation of the sheet on the film with PET-MAD and D3, 16 runs (192 atoms): 530 to 849 s each on 4 vCPUs (AMD EPYC).", "r²SCAN+rVV10 relaxation of the stack in our DFT code, 16 runs (192 atoms): 101 to 195 s each on 16 vCPUs (AMD EPYC, Intel Xeon)."]}